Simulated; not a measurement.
{"formula": "EuVO4", "space_group": "I4_1/amd", "property": "electric field gradients and quadrupole couplings", "method": {"name": "r²SCAN", "program": "dft", "known_error": "In our tests on 74 crystals, none a known magnet or with a U, 83 quadrupole couplings lay typically 10% from the measured ones, but small ones can be far off, and in four salts with nearly degenerate d orbitals Fe's Mössbauer splittings were mostly 1.6 to 3 times too large."}, "notes": ["The gradients are for atoms at rest. Vzz is the tensor's principal value of largest size. A coupling is the size of eQVzz/h, for the isotope's tabulated quadrupole moment Q (Stone, IAEA, INDC(NDS)-0833, 2021).", "Spin–orbit coupling is left out, which can move the gradients at and beside Eu. In our tests it moved some heavy elements' by next to nothing, and Bi's in Bi₂Se₃ by over half.", "The gradients are those of the magnetic state, whose order, uneven filling of the orbitals or slight distortion can give a site a gradient or an asymmetry that the structure's symmetry forbids. Where it makes a site's atoms differ, the largest is given. An NQR line leaves out the hyperfine field of that order, which would split it.", "The remaining notes are on the crystal's structure and ground state.", "r²SCAN puts Eu's filled 4f levels too high, which narrows the gap of a compound of divalent Eu or closes it, and its volume can be 5% too small. It also binds trivalent Eu too weakly, by about 0.6 eV for each Eu atom beyond its usual error, in our test against measurement.", "Beside the open 4f shell of trivalent Ce, Eu or Yb, the gap in r²SCAN usually opens at the 4f levels, and was 4 to 8 times too narrow in our tests on five oxides.", "r²SCAN can choose the wrong magnetic order, or give one to a crystal that really has none."], "caution": "The crystal's structure or ground state is in some doubt; see the notes after the results.", "values": {"sites": {"Eu": {"Vzz_1e21_V_per_m2": null}, "V": {"Vzz_1e21_V_per_m2": -4.26, "asymmetry": 0.22, "Vzz_axis": "along c", "isotope": "51V", "quadrupole_coupling_size_MHz": 5.36, "highest_NQR_line_MHz": 1.14}, "O": {"Vzz_1e21_V_per_m2": 2.01, "asymmetry": 0.72, "isotope": "17O", "quadrupole_coupling_size_MHz": 1.25, "highest_NQR_line_MHz": 0.346}}}, "structure": {"origin_choice": 2, "cell": {"a": 7.247, "c": 6.36}, "sites": [["Eu", "4a", 0, 0.75, 0.125], ["V", "4b", 0, 0.25, 0.375], ["O", "16h", 0, 0.0685, 0.2036]], "relaxed_in": "r²SCAN", "starting_structure": "a calculated one from the Materials Project"}, "ground_state": {"method": "r²SCAN", "program": "dft", "energy_above_hull_meV_per_atom": 0, "magnetic_order": "ferromagnetic", "kind_of_order_is_decided_in_this_method": false}, "notes_on_the_results": {"notes": ["In 10²¹ V/m², Vzz comes out as +5.94 (asymmetry 0.55) at Eu. That isn't given as a value, since the f shell isn't half full, and this calculation can't be relied on for which of its orbitals are filled.", "By Löwdin's projections, V's d orbitals hold 3.27 electrons, and dxy + dx²−y² − (dxz + dyz)/2 − dz² is −0.02, with z along the axis of Vzz. These counts move charge from anions to cations, so they compare only between sites with like neighbours, and to about 0.03 electron. A positive imbalance makes Vzz more positive, but uneven p orbitals, which aren't counted, often outweigh it.", "The remaining notes are on the crystal's structure and ground state.", "Its Eu has a moment of about 6 μB, which marks it as trivalent, or nearly so. The real trivalent ion has no moment in its ground state, since its orbital moment, which is left out here, cancels its spin. r²SCAN also puts its one empty majority-spin 4f level at or just above the Fermi level, which closes any real gap or makes it far too narrow.", "The magnetic order is undecided, since the lowest states are too close to rank with confidence.", "The gap depends on the order: in r²SCAN and on the same k-points, another state, with opposed spins and no net moment, has a gap that is 0.17 eV wider.", "A distortion to a lower symmetry strains the crystal by up to 0.5% and shifts atoms by up to 0.02 Å, which is averaged out in the structure that is given."]}, "run_times": {"this_property": ["r²SCAN single point with electric field gradients (12 atoms, 6×6×6 k-mesh, spin-polarised): 47 s on 4 vCPUs (AMD EPYC).", "r²SCAN single point (12 atoms, 6×6×6 k-mesh, spin-polarised): 69 s on 4 vCPUs (AMD EPYC).", "Together these used 7.7 vCPU-minutes."]}}